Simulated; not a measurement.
{"material": "amorphous C₈₃H₁₇ at 1.867 g/cm³", "nominal_atomic_percent": {"C": 83.0, "H": 17.0}, "how_its_cells_were_made": "Learned potentials (NEPs) cooled 6 melts of about 115 atoms (starting temperature 4000 K) at 35 to 560 K/ps, at the stated density. Of several coolings of each, the amorphous one of lowest energy was annealed by the learned potential PET-MAD. The amorphous ones were 5 from NEP89. VASP, in r²SCAN+rVV10 without spin, then relaxed each glass's atoms at 0 K. Springs hindered gas molecules from forming while it was hot. The density is an input. So fast a quench leaves far more dangling bonds than a real film has, and the composition may really crystallise or unmix.", "remarks": ["Some of these results are doubtful; see the notes after them."], "cells": 5, "density": {"method": "It's an input.", "g_per_cm3": 1.87}, "pressure": {"method": "The static pressure at that density, in r²SCAN+rVV10 by our DFT code.", "known_error": "It was within 1.5 GPa of VASP's in 19 films. It depends on the quench, and isn't a prediction of a deposited film's stress.", "gpa": -0.2}, "thermal_conductivity": {"method": "Calculated by the harmonic theory of Allen and Feldman, in r²SCAN+rVV10 without spin, by our plane-wave PAW DFT code. That relaxed each cell's atoms again at its volume, to 0.003 eV/Å, and found its force constants by perturbation theory, at 500 eV and the k-point (¼, ¼, ¼). They were interpolated to 4×4×4 wavevectors. The long-ranged forces of the Born charges are left out in every cell, where the filled and empty levels at that k-point, which may be a defect's, lie within 0.5 eV, and the levels there are smeared by 0.05 eV. A mode's diffusivity sums its couplings to the others by the heat flux, and we gave that sum's delta function a Gaussian's standard deviation of 2.5 to 2.7 meV, which is four spacings of the lower half of the modes. The modes have Bose–Einstein statistics, and the structure is frozen at every temperature. Anharmonicity, the long free paths of sound waves, any electrons' heat and a film's interfaces are left out.", "known_error": "It failed its check, and can read far too low. For 17 films of silicon nitride, silicon and carbon at room temperature, it gave a median 0.7 of the measured value, and 0.4 to 1.0 for eight in ten. It told them apart no better than one constant does. Hydrogenated silicon came out at a third of the measured value, and a bulk diamond-like carbon at under a tenth. Three carbon films read 0.8 to 1.5 at room temperature, and 0.4 to 0.9 at 100 K.", "numerical_tests": "In tests on ten networks' cells, more k-points moved the value at 300 K by 1% or less, and the Born charges' forces by up to 3%. Twice the atoms raised silicon's by 11%. VASP's force constants, with our own sum, agreed within about 1% in one cell.", "cautions": ["Some of these results are doubtful; see the notes after them."], "at_300_k_w_per_m_k": 1.29, "its_standard_error_over_the_cells": 0.02, "by_cell_at_300_k_w_per_m_k": {"1": 1.36, "2": 1.29, "3": 1.27, "4": 1.33, "5": 1.22}, "thermal_diffusivity_at_300_k_mm2_per_s": 0.82, "by_temperature_w_per_m_k": {"100 K": 0.373, "150 K": 0.633, "200 K": 0.882, "250 K": 1.1, "300 K": 1.29, "400 K": 1.59, "500 K": 1.78, "600 K": 1.92}, "notes_on_the_results": {"cautions": ["In cells 1, 2, 3 and 5, halving or doubling the Gaussian changes the value at 100 K by 11 to 12%."]}}, "minimum_thermal_conductivity": {"method": "Cahill and Pohl's formula, for comparison, with the speeds of sound from Voigt's averages of VASP's r²SCAN+rVV10 elastic constants. For those a learned potential proposed how the ions follow a strain.", "known_error": "For 17 films, the value at 300 K was a median 0.75 of the measured one, and 0.55 to 1.5 for eight in ten. It told them apart no better than one constant does.", "longitudinal_and_transverse_speeds_km_per_s": [10.2, 5.82], "at_300_k_w_per_m_k": 1.7, "at_high_temperature_w_per_m_k": 2.8}, "thermodynamics": {"method": "Our harmonic sums over the same r²SCAN+rVV10 modes of our DFT code, at constant volume.", "known_error": "They weren't checked against measurements. They leave out anharmonicity, expansion, the glass transition and the configurational entropy.", "heat_capacity_j_per_g_k": {"100 K": 0.171, "150 K": 0.326, "200 K": 0.498, "250 K": 0.673, "300 K": 0.845, "400 K": 1.15, "500 K": 1.4, "600 K": 1.6}, "vibrational_entropy_at_300_k_j_per_k_and_mole_of_atoms": 5.79, "zero_point_energy_mev_per_atom": 187.0}, "vibrations": {"method": "Our sums over the same harmonic r²SCAN+rVV10 modes and Allen–Feldman diffusivities of our DFT code, with the cells pooled. A participation ratio is 1 where all atoms share a mode's energy equally.", "known_error": "They weren't checked against measurements. In four cells of various glasses, VASP's wavenumbers agreed within about 5 cm⁻¹ (root mean square). So small a cell describes the lowest band poorly, and overstates a localised mode's participation ratio.", "columns": ["per cent of the modes", "their mean diffusivity in mm²/s", "per cent of the conductivity at 300 K", "their mean participation ratio at Γ"], "by_wavenumber_per_cm": {"0 to 200": [4.8, 1.3, 21.5, 0.38], "200 to 400": [10.5, 0.989, 31.0, 0.4], "400 to 600": [12.7, 0.81, 23.2, 0.44], "600 to 800": [15.4, 0.663, 15.4, 0.44], "800 to 1000": [12.3, 0.513, 5.9, 0.31], "1000 to 1200": [10.8, 0.369, 2.1, 0.3], "1200 to 1400": [14.8, 0.189, 0.8, 0.26], "1400 to 1600": [10.9, 0.09, 0.1, 0.16], "1600 to 1800": [1.8, 0.028, 0.0, 0.05], "1800 to 2000": [0.2, 0.0, 0.0, 0.02], "2000 to 2200": [0.2, 0.0, 0.0, 0.02], "2400 to 2600": [0.1, 0.0, 0.0, 0.01], "2800 to 3000": [0.9, 0.001, 0.0, 0.01], "3000 to 3200": [3.6, 0.001, 0.0, 0.01], "3200 to 3400": [1.1, 0.0, 0.0, 0.01]}}, "notes_on_the_results": {"remarks": ["1 of the 6 melts ended with crystallites or stacked layers, and is left out."]}, "run_times": ["r²SCAN+rVV10 relaxation, perturbation theory and Allen–Feldman sums in our DFT code, 5 runs (110 to 117 atoms): 422 to 544 s each on 16 vCPUs (AMD EPYC)."]}